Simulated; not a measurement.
{"formula": "Ca3Co2O6", "space_group": "C2/c", "property": "electric field gradients and quadrupole couplings", "method": {"name": "r²SCAN+U (U = 2.3 eV on Co)", "program": "dft", "known_error": "In our tests on 74 crystals, none a known magnet or with a U, 83 quadrupole couplings lay typically 10% from the measured ones, but small ones can be far off, and in four salts with nearly degenerate d orbitals Fe's Mössbauer splittings were mostly 1.6 to 3 times too large."}, "notes": ["The gradients are for atoms at rest. Vzz is the tensor's principal value of largest size. A coupling is the size of eQVzz/h, for the isotope's tabulated quadrupole moment Q (Stone, IAEA, INDC(NDS)-0833, 2021). A site's number counts its element's sites in the structure's order.", "The gradients are those of the magnetic state, whose order, uneven filling of the orbitals or slight distortion can give a site a gradient or an asymmetry that the structure's symmetry forbids. Where it makes a site's atoms differ, the largest is given. An NQR line leaves out the hyperfine field of that order, which would split it.", "The remaining notes are on the crystal's structure and ground state.", "In our tests on oxides, the gap in r²SCAN with a U missed measured ones by 0.5 eV on average, and was about as often too wide as too narrow.", "r²SCAN+U can choose the wrong magnetic order, or give one to a crystal that really has none."], "caution": "The crystal's structure or ground state is in some doubt; see the notes after the results.", "structure": {"cell": {"a": 8.713, "b": 9.07, "c": 6.241, "beta": 92.76}, "sites": [["Ca", "4e", 0, 0.1082, 0.25], ["Ca", "8f", 0.1895, 0.4313, 0.3769], ["Co", "4c", 0.25, 0.25, 0], ["Co", "4e", 0, 0.7261, 0.25], ["O", "8f", 0.0551, 0.3417, 0.0371], ["O", "8f", 0.1355, 0.0781, 0.9175], ["O", "8f", 0.2133, 0.3121, 0.7105]], "relaxed_in": "r²SCAN+U (U = 2.3 eV on Co)", "starting_structure": "a calculated one from the Alexandria database"}, "values": {"sites": {"Ca1": {"Vzz_1e21_V_per_m2": 2.41, "asymmetry": 0.01, "isotope": "43Ca", "quadrupole_coupling_size_MHz": 2.37, "highest_NQR_line_MHz": 0.509}, "Ca2": {"Vzz_1e21_V_per_m2": 2.42, "asymmetry": 0.2, "isotope": "43Ca", "quadrupole_coupling_size_MHz": 2.39, "highest_NQR_line_MHz": 0.509}, "Co1": {"Vzz_1e21_V_per_m2": -3.09, "asymmetry": 0.23, "Vzz_axis": "at 13° to its shortest bond (to O)", "isotope": "59Co", "quadrupole_coupling_size_MHz": 31.4, "highest_NQR_line_MHz": 6.7}, "Co2": {"Vzz_1e21_V_per_m2": 3.8, "asymmetry": 0.8, "Vzz_axis": "at 63° to its shortest bond (to O)", "isotope": "59Co", "quadrupole_coupling_size_MHz": 38.6, "highest_NQR_line_MHz": 7.72}, "O1": {"Vzz_1e21_V_per_m2": -6.1, "asymmetry": 0.49, "isotope": "17O", "quadrupole_coupling_size_MHz": 3.78, "highest_NQR_line_MHz": 1.09}, "O2": {"Vzz_1e21_V_per_m2": 5.65, "asymmetry": 0.68, "isotope": "17O", "quadrupole_coupling_size_MHz": 3.5, "highest_NQR_line_MHz": 0.976}, "O3": {"Vzz_1e21_V_per_m2": -7.34, "asymmetry": 0.64, "isotope": "17O", "quadrupole_coupling_size_MHz": 4.54, "highest_NQR_line_MHz": 1.28}}}, "ground_state": {"method": "r²SCAN+U", "program": "dft", "energy_above_hull_meV_per_atom": 40, "magnetic_order": "antiferromagnetic"}, "notes_on_the_results": {"notes": ["By Löwdin's projections, Co1's d orbitals hold 7.31 electrons, and dxy + dx²−y² − (dxz + dyz)/2 − dz² is −0.07, with z along the axis of Vzz; Co2's d orbitals hold 7.16 electrons, and dxy + dx²−y² − (dxz + dyz)/2 − dz² is +0.23, with z along the axis of Vzz. These counts move charge from anions to cations, so they compare only between sites with like neighbours, and to about 0.03 electron. A positive imbalance makes Vzz more positive, but uneven p orbitals, which aren't counted, often outweigh it.", "The remaining notes are on the crystal's structure and ground state.", "Started from a learned potential's guess instead, DFT relaxes the crystal into another form, with space group C2/c and 11.16 Å³ per atom, which is 10 meV per atom lower.", "Another structure of this formula, one from the Materials Project in space group Cc, lies 9 meV per atom below the crystal.", "The electrons with a U may settle in several states, and this is the lowest that a search found in this cell."]}, "run_times": {"this_property": ["r²SCAN+U single point with electric field gradients (22 atoms, 150 k-points, spin-polarised): 76 s on 16 vCPUs (AMD EPYC).", "r²SCAN+U single point (22 atoms, 150 k-points, spin-polarised): 69 s on 16 vCPUs (AMD EPYC).", "Together these used 39 vCPU-minutes."]}}